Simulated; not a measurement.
{"material": "amorphous SiO₂/largely crystalline HfO₂ with an oxide layer of 75% Dy and 25% Nb", "family": "dipole layers between amorphous silica and largely crystalline hafnia", "design": {"dopant": "Dy", "codopant": "Nb", "share": 25}, "added_cations_1e14_per_cm2": {"Dy": 5.44, "Nb": 1.81}, "method": "Learned potentials made this structure. NEP89 quenched the two films, and PET-MAD relaxed them, and then, with every mass set to 25 u, melted the middle of the stack at 5000 K, held it at 3200 K for 4.5 ps, cooled it to 1400 K in 9 ps and then to 100 K, and relaxed it. r²SCAN in our DFT code at 500 eV (PAW, Γ point, dipole correction) then relaxed it for up to 12 steps, towards 0.12 eV/Å. Atoms tagged 0 stayed where the potentials put them, and those tagged 2 moved as one body. The undoped stacks' and crystalline oxides' values were calculated beforehand in our DFT code, with the same PAW files. A threshold shift is the vacuum step of a blank, which is the same stack with a layer of HfO₂, less this stack's. The learned potential is poor for open 4f shells, so it melted Y in place of Dy, and only the DFT relaxation tells the two apart. There Dy is trivalent, with its 4f electrons held in the core, so their levels are left out of the gap.", "check_against_measurements": "This method missed its check: for six elements, differences between mean shifts were 0.32 V off, where 0.25 was allowed and predicting no change gives 0.44. That supports a large change's direction, and not its size. The other quantities are unchecked. Measured with Dy alone, in other stacks: about −0.25 V from a 1 nm cap, of which an unknown share reached the interface (Van Elshocht et al., Journal of Vacuum Science and Technology B 27, 209, 2009). No measured shift was compared for Nb.", "limits": "There is no silicon channel, gate metal or fixed charge, and the layer was put at the interface by hand. The potentials have no explicit long-range electrostatics. PET-MAD's energies favour large dipoles more than r²SCAN's do, so it probably exaggerates differences between layers. The slab's free faces can set its gap. The melt's height is fixed by an assumed volume for each oxide, which the added thickness mostly repeats.", "note": "This is one small glass. Its step scatters from glass to glass by 0.6 to 1.2 V, depending on the layer, so only the mean of many is a prediction. A state's shares are as our DFT code divides it among the atoms, and another division would give other shares.", "caution": "Some of these results are doubtful; see the notes after them.", "zero_of_the_shifts": "The blank only adds HfO₂ to HfO₂, which should shift nothing, yet its vacuum step lies 0.26 ± 0.05 V from that of the stack with no layer, for an unknown cause. So the zero of these shifts is unsure by about that much, and those from the blank were mostly more negative than the measured ones.", "threshold_shift_of_all_cells_V": {"mean": -0.32, "standard_error": 0.066, "cells": 128, "mean_from_the_stack_with_no_layer": -0.056}, "r2SCAN": {"vacuum_step_hafnia_less_silica_eV": 0.398, "slab_gap_eV": 3.02, "highest_filled_state_shares": {"Si": 0.0, "O": 0.96, "Hf": 0.04, "Nb": 0.0, "Dy": 0.0}, "lowest_empty_state_shares": {"Si": 0.0, "O": 0.33, "Hf": 0.06, "Nb": 0.58, "Dy": 0.03}, "threshold_shift_V": -1.942, "largest_force_left_eV_per_angstrom": 0.107, "dopants": {"Dy": {"effective_coordination_number": 5.23, "oxygen_bond_angstrom": 2.277, "share_of_its_oxygens_on_Si": 0.27, "share_of_its_oxygens_on_Hf": 0.69}, "Nb": {"effective_coordination_number": 5.01, "oxygen_bond_angstrom": 1.955, "share_of_its_oxygens_on_Si": 0.09, "share_of_its_oxygens_on_Hf": 0.64}}, "Si_O_Si_bridges": 43, "oxygens_on_one_Si": 9, "O_O_bonds": 0}, "structure_from_the_learned_potentials": {"cell_angstrom": [10.5, 10.5, 29.0], "elements": "Si O Si Si Si O O O O Si O O Si O O O O O Si O O Si O O Si Si O Si O Si O O O O Si O O Si O Si O O O Si Si O Si Si Si O Si O O O Si O O O O O O O O Si O O O O O Si O O Hf O Hf O O O O O O Hf O O O Hf Hf O Hf O O Hf Hf Hf O O Hf O Hf O O Hf Hf Hf O Hf O O O Hf O O Hf Hf Hf O O O O O O Hf O O Hf O O O O O O O O O O Hf O O Hf Hf O O O O O O Nb O O O Nb O O Dy O Dy Dy Dy O O O Dy O O O Dy", "tags": "0000100111000100000111001101100111011011100001101100001110011011110010002212121222122121222221112111211221222211221221211221112222211111121111111111111111111111111111", "positions_angstrom": [[8.664, 9.329, 6.049], [10.185, 8.838, 5.988], [7.684, 6.596, 5.902], [7.259, 2.282, 8.328], [8.612, 9.827, 12.987], [2.057, 10.131, 5.97], [5.978, 1.662, 7.534], [2.492, 5.688, 11.125], [4.542, 10.09, 12.664], [2.776, 2.362, 8.913], [9.453, 3.037, 5.055], [3.985, 9.291, 7.445], [4.941, 5.082, 6.075], [10.045, 10.299, 9.373], [10.035, 4.465, 7.304], [1.264, 8.725, 8.034], [8.048, 9.364, 7.569], [1.68, 3.224, 8.101], [7.469, 8.053, 8.369], [2.05, 9.803, 13.95], [3.54, 7.32, 9.231], [1.338, 0.794, 13.947], [6.226, 5.941, 5.559], [8.746, 0.332, 5.439], [5.215, 4.385, 9.031], [3.779, 6.469, 10.601], [8.416, 2.32, 7.213], [9.101, 0.849, 10.254], [4.115, 3.205, 9.19], [5.539, 1.998, 5.988], [4.389, 0.881, 5.718], [0.06, 6.107, 12.171], [1.022, 8.571, 10.835], [7.763, 1.281, 9.487], [3.386, 0.126, 6.76], [2.16, 1.87, 10.328], [0.427, 5.023, 9.707], [2.026, 5.938, 5.923], [8.621, 0.239, 11.661], [4.887, 8.998, 11.577], [6.702, 3.689, 8.968], [6.88, 1.986, 5.066], [7.811, 8.13, 5.301], [4.512, 8.522, 8.746], [0.859, 4.606, 8.218], [10.036, 2.144, 10.45], [0.92, 2.237, 11.3], [1.22, 8.806, 6.412], [0.955, 5.186, 11.239], [4.995, 5.416, 10.28], [9.922, 4.499, 5.675], [8.8, 5.603, 5.28], [1.813, 5.718, 7.524], [5.887, 7.891, 8.228], [7.712, 7.688, 11.286], [1.04, 3.708, 11.919], [4.675, 9.507, 10.03], [4.932, 5.23, 7.679], [3.539, 5.602, 5.457], [0.796, 1.151, 12.466], [0.355, 1.203, 15.195], [0.9, 5.006, 5.159], [4.103, 7.565, 11.765], [0.631, 9.136, 9.455], [8.182, 8.082, 9.799], [7.46, 10.141, 14.029], [4.967, 3.49, 5.764], [1.839, 7.519, 5.67], [6.439, 8.565, 11.653], [8.409, 1.913, 5.642], [7.998, 6.759, 7.517], [3.024, 1.074, 8.003], [6.346, 5.222, 22.419], [7.458, 3.472, 22.128], [4.975, 10.423, 19.821], [10.18, 10.47, 21.931], [8.942, 7.132, 19.037], [7.789, 1.723, 23.942], [1.266, 3.904, 18.22], [4.98, 1.72, 23.894], [10.178, 3.465, 21.927], [3.682, 10.469, 23.517], [1.776, 5.146, 15.809], [2.21, 10.469, 22.125], [7.46, 10.474, 22.129], [0.13, 6.094, 16.136], [1.095, 1.719, 22.408], [6.241, 5.516, 20.304], [1.096, 8.72, 22.41], [2.538, 8.72, 23.94], [2.537, 1.722, 23.934], [8.934, 3.47, 23.515], [1.096, 5.218, 22.409], [10.407, 3.351, 19.648], [8.591, 10.112, 19.29], [5.115, 9.003, 15.414], [6.347, 8.724, 22.417], [8.324, 3.592, 19.136], [0.263, 6.966, 19.743], [0.559, 5.147, 20.355], [4.93, 10.472, 21.934], [7.546, 8.453, 18.694], [4.404, 1.789, 17.247], [8.934, 10.472, 23.517], [7.791, 5.221, 23.945], [6.7, 10.228, 15.89], [10.232, 1.72, 23.887], [4.981, 5.221, 23.893], [2.209, 6.97, 22.127], [6.344, 1.723, 22.418], [8.141, 1.1, 16.503], [7.704, 6.106, 11.502], [3.683, 6.969, 23.519], [3.68, 3.47, 23.518], [0.047, 0.056, 19.654], [10.177, 6.968, 21.927], [4.98, 8.719, 23.89], [3.257, 0.192, 16.518], [2.537, 5.219, 23.939], [6.282, 2.747, 17.688], [5.41, 1.271, 15.41], [8.936, 6.97, 23.518], [7.79, 8.726, 23.944], [0.958, 1.74, 20.327], [4.74, 6.901, 19.774], [6.095, 7.092, 18.176], [4.929, 6.97, 21.934], [10.232, 5.218, 23.884], [4.929, 3.47, 21.935], [2.209, 3.471, 22.122], [10.232, 8.715, 23.886], [7.057, 5.129, 16.633], [0.927, 8.768, 20.281], [6.219, 8.657, 20.273], [6.453, 1.4, 20.229], [7.708, 1.496, 18.656], [4.612, 4.95, 18.41], [7.458, 6.973, 22.134], [3.939, 0.07, 14.519], [6.649, 4.653, 18.535], [0.708, 9.88, 17.876], [3.809, 1.25, 19.023], [9.814, 4.174, 16.166], [9.773, 1.684, 18.546], [2.829, 6.244, 19.445], [3.586, 6.76, 16.759], [2.839, 5.252, 17.762], [0.988, 6.704, 17.867], [9.984, 9.784, 13.822], [9.548, 6.56, 14.465], [8.247, 5.732, 13.341], [8.127, 3.961, 13.721], [2.657, 1.722, 14.283], [9.935, 9.884, 16.126], [6.16, 10.443, 18.005], [2.534, 8.737, 17.357], [7.906, 3.28, 15.785], [0.612, 8.007, 13.252], [3.879, 8.771, 19.17], [7.918, 8.723, 16.655], [3.361, 3.385, 16.844], [1.265, 3.005, 16.139], [0.758, 8.062, 15.615], [8.778, 8.268, 12.391], [6.755, 6.411, 14.107], [5.715, 6.881, 16.01]]}, "structure_after_r2SCAN": {"cell_angstrom": [10.5, 10.5, 29.0], "elements": "Si O Si Si Si O O O O Si O O Si O O O O O Si O O Si O O Si Si O Si O Si O O O O Si O O Si O Si O O O Si Si O Si Si Si O Si O O O Si O O O O O O O O Si O O O O O Si O O Hf O Hf O O O O O O Hf O O O Hf Hf O Hf O O Hf Hf Hf O O Hf O Hf O O Hf Hf Hf O Hf O O O Hf O O Hf Hf Hf O O O O O O Hf O O Hf O O O O O O O O O O Hf O O Hf Hf O O O O O O Nb O O O Nb O O Dy O Dy Dy Dy O O O Dy O O O Dy", "tags": "0000100111000100000111001101100111011011100001101100001110011011110010002212121222122121222221112111211221222211221221211221112222211111121111111111111111111111111111", "positions_angstrom": [[8.664, 9.329, 6.049], [10.185, 8.838, 5.988], [7.684, 6.596, 5.902], [7.259, 2.282, 8.328], [8.825, 9.682, 12.977], [2.057, 10.131, 5.97], [5.978, 1.662, 7.534], [2.552, 5.579, 11.003], [4.843, 9.968, 12.696], [2.789, 2.371, 8.908], [9.453, 3.037, 5.055], [3.985, 9.291, 7.445], [4.941, 5.082, 6.075], [10.076, 10.302, 9.342], [10.035, 4.465, 7.304], [1.264, 8.725, 8.034], [8.048, 9.364, 7.569], [1.68, 3.224, 8.101], [7.469, 8.053, 8.369], [2.388, 9.772, 13.932], [3.545, 7.312, 9.208], [1.742, 0.773, 13.935], [6.226, 5.941, 5.559], [8.746, 0.332, 5.439], [5.235, 4.392, 9.03], [3.8, 6.455, 10.57], [8.416, 2.32, 7.213], [9.145, 0.823, 10.273], [4.128, 3.217, 9.174], [5.539, 1.998, 5.988], [4.389, 0.881, 5.718], [0.204, 6.119, 12.133], [1.119, 8.608, 10.832], [7.814, 1.309, 9.504], [3.386, 0.126, 6.76], [2.208, 1.864, 10.321], [0.408, 4.99, 9.702], [2.026, 5.938, 5.923], [8.758, 0.129, 11.66], [4.987, 8.871, 11.582], [6.715, 3.693, 8.948], [6.88, 1.986, 5.066], [7.811, 8.13, 5.301], [4.512, 8.522, 8.746], [0.859, 4.606, 8.218], [10.096, 2.09, 10.539], [1.001, 2.197, 11.344], [1.22, 8.806, 6.412], [1.016, 5.134, 11.201], [5.054, 5.443, 10.263], [9.922, 4.499, 5.675], [8.8, 5.603, 5.28], [1.813, 5.718, 7.524], [5.887, 7.891, 8.228], [7.841, 7.511, 11.26], [1.096, 3.686, 11.924], [4.735, 9.454, 10.058], [4.932, 5.23, 7.679], [3.539, 5.602, 5.457], [1.035, 1.128, 12.523], [0.771, 1.107, 15.203], [0.9, 5.006, 5.159], [4.01, 7.546, 11.766], [0.666, 9.148, 9.466], [8.221, 8.041, 9.777], [7.637, 10.0, 13.965], [4.967, 3.49, 5.764], [1.839, 7.519, 5.67], [6.437, 8.178, 11.584], [8.409, 1.913, 5.642], [7.998, 6.759, 7.517], [3.024, 1.074, 8.003], [7.02, 5.028, 22.374], [8.131, 3.278, 22.083], [5.609, 10.249, 19.793], [10.852, 10.276, 21.886], [9.658, 6.985, 18.926], [8.462, 1.529, 23.897], [1.825, 3.769, 18.172], [5.653, 1.525, 23.849], [10.852, 3.271, 21.881], [4.355, 10.275, 23.472], [2.312, 5.005, 15.725], [2.883, 10.274, 22.08], [8.133, 10.28, 22.084], [0.687, 5.964, 16.095], [1.768, 1.525, 22.362], [6.9, 5.342, 20.26], [1.77, 8.525, 22.365], [3.211, 8.526, 23.895], [3.21, 1.528, 23.888], [9.607, 3.275, 23.47], [1.769, 5.024, 22.364], [11.017, 3.17, 19.616], [9.211, 9.927, 19.146], [5.456, 8.923, 15.533], [7.02, 8.529, 22.372], [8.934, 3.423, 19.038], [0.974, 6.778, 19.702], [1.203, 4.951, 20.315], [5.604, 10.278, 21.889], [8.187, 8.232, 18.65], [4.948, 1.689, 17.299], [9.607, 10.278, 23.472], [8.464, 5.026, 23.899], [7.145, 10.102, 15.907], [10.905, 1.526, 23.842], [5.654, 5.027, 23.848], [2.882, 6.775, 22.081], [7.017, 1.528, 22.373], [8.646, 0.936, 16.435], [8.019, 5.94, 11.446], [4.356, 6.774, 23.473], [4.353, 3.275, 23.472], [0.662, -0.136, 19.612], [10.85, 6.774, 21.882], [5.653, 8.525, 23.845], [3.664, 0.195, 16.53], [3.21, 5.025, 23.894], [6.834, 2.605, 17.678], [5.85, 1.163, 15.419], [9.609, 6.776, 23.473], [8.463, 8.532, 23.899], [1.573, 1.55, 20.265], [5.36, 6.712, 19.755], [6.742, 6.859, 18.151], [5.602, 6.776, 21.889], [10.905, 5.024, 23.838], [5.602, 3.276, 21.89], [2.882, 3.277, 22.077], [10.905, 8.521, 23.841], [7.594, 4.956, 16.547], [1.582, 8.594, 20.24], [6.875, 8.47, 20.217], [7.121, 1.204, 20.189], [8.311, 1.352, 18.59], [5.18, 4.82, 18.451], [8.132, 6.779, 22.089], [4.356, 0.029, 14.576], [7.234, 4.505, 18.482], [1.324, 9.666, 17.848], [4.422, 1.106, 19.075], [10.378, 4.045, 16.14], [10.394, 1.498, 18.47], [3.4, 6.143, 19.416], [4.188, 6.579, 16.699], [3.413, 5.126, 17.72], [1.649, 6.544, 17.783], [10.188, 9.622, 13.835], [10.034, 6.457, 14.47], [8.747, 5.663, 13.274], [8.654, 3.893, 13.665], [3.064, 1.692, 14.244], [10.448, 9.779, 16.175], [6.698, 10.334, 17.972], [3.185, 8.599, 17.309], [8.498, 3.158, 15.712], [0.966, 7.975, 13.303], [4.549, 8.597, 19.078], [8.373, 8.563, 16.587], [3.93, 3.29, 16.845], [1.821, 2.876, 16.131], [1.256, 7.948, 15.563], [8.889, 8.155, 12.342], [7.275, 6.37, 14.065], [6.302, 6.777, 15.988]]}, "notes_on_the_results": {"known_limit": "Where our DFT code holds a lanthanide's 4f shell in the core, it uses pslibrary's PAW files with an added f projector. That projector was set by agreement with VASP, so a repeat in VASP isn't wholly independent. "}, "run_times": ["melt and quench of 2 cells with the learned potential PET-MAD, 64 runs (166 atoms): 2,020 to 5,031 s each on 4 vCPUs (AMD EPYC, Intel Xeon).", "r²SCAN relaxation in our DFT code, 128 runs (166 atoms): 117 to 952 s each on 16 vCPUs (AMD EPYC, Intel Xeon).", "HSE06 single point in our DFT code, 4 runs (166 atoms): 514 to 1,185 s each on 16 vCPUs (AMD EPYC, Intel Xeon)."]}